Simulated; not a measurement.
{"formula": "CrMnFe6", "space_group": "R-3m", "property": "Bader charges", "method": {"name": "r²SCAN, with Bader's analysis of the density", "program": "our DFT code", "known_error": "In our tests on over 100 crystals, our DFT code's and VASP's mean charges of an element differed by 0.01 e in the median, and by about 0.3 e at most, in perchlorates, where our DFT code's match a calculation with all the electrons."}, "notes": ["Sites are numbered by element in the order of the structure's list, and are given only where an element's atoms differ by 0.05 e or more.", "A Bader charge is not an oxidation state: in a salt it's usually smaller, and in an alloy it also counts how the atoms share the space.", "Our own script averages the atoms' charges, and gives any maximum of the density on a bond between two like atoms of a non-metal or metalloid to those atoms.", "Electrons between the atoms, as in an electride, count as an atom's unless the density has a maximum there.", "The remaining notes are on the crystal's structure and ground state.", "r²SCAN puts the magnetic metals Cr, Fe and Co too low in energy beside many of their compounds, so one that has been made can seem unstable, most of all where that element is among its competing phases.", "r²SCAN can give a metal moments that are too large, or that the real one lacks, and can choose the wrong order."], "values": {"mean_charges_e": {"Cr": 0.47, "Mn": 0.29, "Fe": -0.13}, "charges_of_unlike_sites_e": {"Fe1": -0.11, "Fe2": -0.1, "Fe3": -0.17}, "mean_basin_volumes_Å3": {"Cr": 11.3, "Mn": 11.4, "Fe": 12.3}}, "structure": {"cell": {"a": 4.099, "c": 19.961}, "sites": [["Cr", "3a", 0, 0, 0], ["Mn", "3b", 0, 0, 0.5], ["Fe", "6c", 0, 0, 0.1239], ["Fe", "6c", 0, 0, 0.2485], ["Fe", "6c", 0, 0, 0.3746]], "relaxed_in": "r²SCAN", "starting_structure": "a calculated one from the Alexandria database"}, "ground_state": {"method": "r²SCAN", "program": "our DFT code", "energy_above_hull_meV_per_atom": 97, "magnetic_order": "ferrimagnetic"}, "run_times": {"this_property": ["Our DFT code, r²SCAN single point with Bader charges (8 atoms, 864 k-points, spin-polarised): 87 s on 4 vCPUs (AMD EPYC)."]}}